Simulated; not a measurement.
{"formula": "In2Se5", "space_group": "Cc", "property": "electronic permittivity and Born charges", "method": {"name": "HSE06 perturbation theory, with the ions held, on the structure from r²SCAN+rVV10", "program": "dft", "known_error": "In our tests of HSE06 on 19 crystals without moments, the electronic permittivity was typically 2% from the measured one, and at worst 35% too low."}, "notes": ["Those differ slightly, which adds to the error of any difference between the runs, and can by itself fail a check.", "The indices and the reflectance, at normal incidence, hold well below the gap and above the vibrations, and the polarisability is by Clausius and Mossotti's relation. A single permittivity is a mean over directions, and the single index and the reflectance follow from the mean electronic permittivity. The principal indices are listed lowest first, and the birefringence is their spread.", "Tensors have x along a and y in the plane of a and b, and a Born tensor is that of the atom at its site's listed position, with a row for each direction of the field. An element's sites are numbered in the structure's order.", "The structure's stability wasn't tested in HSE06.", "The remaining notes are on the crystal's structure and ground state.", "The gap in r²SCAN+rVV10 is typically 20 to 30% too narrow, by our tests."], "caution": "Some of these results are doubtful; see the notes after them.", "values": {"electronic_permittivity": 7.24, "refractive_index": 2.69, "principal_refractive_indices": [2.636, 2.682, 2.756], "birefringence": 0.12, "reflectance_below_the_gap": 0.21, "electronic_polarisability_Å3_per_formula_unit": 31.3, "electronic_permittivity_tensor": [[7.55, 0, 0.12], [0, 6.95, 0], [0.12, 0, 7.24]], "born_charges_e": [{"site": "In1", "mean": 2.94, "tensor": [[3.08, -0.06, -0.01], [-0.02, 2.81, -1.02], [-0.05, -0.25, 2.92]]}, {"site": "In2", "mean": 2.76, "tensor": [[3.12, -0.12, 0.16], [0.03, 2.62, -0.88], [0.16, 0.2, 2.54]]}, {"site": "Se1", "mean": -2.09, "tensor": [[-2.44, 0, 0.04], [-0.06, -1.35, -0.58], [0.11, 0.03, -2.49]]}, {"site": "Se2", "mean": 0.82, "tensor": [[1.96, 0.06, -0.11], [0.13, -0.6, -0.83], [-0.27, -0.29, 1.11]]}, {"site": "Se3", "mean": -1.47, "tensor": [[-1.61, -0.19, -0.07], [-0.29, -1.19, 0.02], [0.01, 0, -1.6]]}, {"site": "Se4", "mean": -1.17, "tensor": [[-1.66, -0.11, 0.05], [-0.01, -0.93, -0.03], [0.08, 0.15, -0.92]]}, {"site": "Se5", "mean": -1.79, "tensor": [[-2.46, -0.03, -0.05], [0.08, -1.36, -0.68], [-0.02, -0.07, -1.57]]}]}, "structure": {"cell": {"a": 4.091, "b": 15.516, "c": 12.247, "beta": 93.76}, "sites": [["In", "4a", 0, -0.0025, 0], ["In", "4a", 0.0418, 0.3797, 0.1914], ["Se", "4a", 0.0438, 0.0156, 0.7234], ["Se", "4a", 0.0786, 0.311, 0.6002], ["Se", "4a", 0.405, 0.3442, 0.4496], ["Se", "4a", 0.4629, 0.2765, 0.7476], ["Se", "4a", 0.4907, 0.1058, 0.4704]], "relaxed_in": "r²SCAN+rVV10", "starting_structure": "a guess, made by putting other elements into another crystal's structure, and relaxing or resizing it with learned potentials"}, "ground_state": {"method": "r²SCAN+rVV10", "program": "dft", "energy_above_hull_meV_per_atom": 19, "magnetic_order": "none"}, "notes_on_the_results": {"notes": ["The field's k-mesh was a little too coarse. So HSE06's response is corrected by two thirds of the change that r²SCAN shows from that mesh to a converged one, since HSE06's electronic permittivity changed by about that share in our tests. Uncorrected, the mean electronic permittivity is 7.03.", "Light that passes straight through the layers has indices of 2.636 and 2.747, which differ by 0.112.", "Where the gap without exact exchange is narrow or closed, as it is here, HSE06's electronic permittivity can be far off.", "The remaining notes are on the crystal's structure and ground state.", "An estimate puts this formula's other structure higher. It rests on a stored DFT result in the DFT code's r²SCAN, shifted by a fit to the scale of the DFT code's r²SCAN+rVV10. Only the shift depends on a structure that a learned potential relaxed."]}, "run_times": {"this_property": ["HSE06 single point (14 atoms, 20 k-points): 42 s on 16 vCPUs (AMD EPYC).", "HSE06 DFPT permittivity and Born charges with their ground state (14 atoms, 20 k-points): 17 min on 32 vCPUs (AMD EPYC).", "r²SCAN DFPT permittivity and Born charges with their ground state (14 atoms, 20 k-points): 2.2 min on 16 vCPUs (AMD EPYC).", "r²SCAN DFPT permittivity and Born charges with their ground state (14 atoms, 45 k-points, further k-points of its own for the field's response): 1.7 min on 16 vCPUs (AMD EPYC).", "Together these used 10 vCPU-hours."]}}